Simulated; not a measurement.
{"formula": "SrCa3Rh8", "space_group": "R3m", "property": "electric field gradients and quadrupole couplings", "method": {"name": "r²SCAN", "program": "dft", "known_error": "In our tests on 74 crystals, none a known magnet or with a U, 83 quadrupole couplings lay typically 10% from the measured ones, but small ones can be far off, and in four salts with nearly degenerate d orbitals Fe's Mössbauer splittings were mostly 1.6 to 3 times too large."}, "notes": ["The gradients are for atoms at rest. Vzz is the tensor's principal value of largest size. A coupling is the size of eQVzz/h, for the isotope's tabulated quadrupole moment Q (Stone, IAEA, INDC(NDS)-0833, 2021). A site's number counts its element's sites in the structure's order.", "The gradients are those of the magnetic state, whose order, uneven filling of the orbitals or slight distortion can give a site a gradient or an asymmetry that the structure's symmetry forbids. Where it makes a site's atoms differ, the largest is given. An NQR line leaves out the hyperfine field of that order, which would split it."], "caution": "Some of these results are doubtful; see the notes after them.", "values": {"sites": {"Sr": {"Vzz_1e21_V_per_m2": -0.05, "asymmetry": 0.28, "isotope": "87Sr", "quadrupole_coupling_size_MHz": 0.367, "highest_NQR_line_MHz": 0.061}, "Ca1": {"Vzz_1e21_V_per_m2": 0.26, "asymmetry": 0.02, "Vzz_axis": "along c (towards a neighbouring Sr)", "isotope": "43Ca", "quadrupole_coupling_size_MHz": 0.253, "highest_NQR_line_MHz": 0.054}, "Ca2": {"Vzz_1e21_V_per_m2": -0.03}, "Ca3": {"Vzz_1e21_V_per_m2": -0.23, "asymmetry": 0.02, "Vzz_axis": "along c (towards a neighbouring Ca)", "isotope": "43Ca", "quadrupole_coupling_size_MHz": 0.229, "highest_NQR_line_MHz": 0.049}, "Rh1": {"Vzz_1e21_V_per_m2": -1.21, "asymmetry": 0.02}, "Rh2": {"Vzz_1e21_V_per_m2": -1.1, "asymmetry": 0.02}, "Rh3": {"Vzz_1e21_V_per_m2": -1.44, "asymmetry": 0.11}, "Rh4": {"Vzz_1e21_V_per_m2": -0.92, "asymmetry": 0.24}}}, "structure": {"cell": {"a": 5.343, "c": 26.126}, "sites": [["Sr", "3a", 0, 0, 0], ["Ca", "3a", 0, 0, 0.1258], ["Ca", "3a", 0, 0, 0.5002], ["Ca", "3a", 0, 0, 0.6245], ["Rh", "3a", 0, 0, 0.3125], ["Rh", "3a", 0, 0, 0.8128], ["Rh", "9b", 0.1658, 0.8342, 0.3974], ["Rh", "9b", 0.1679, 0.8321, 0.8947]], "relaxed_in": "r²SCAN", "starting_structure": "a calculated one from the Alexandria database"}, "ground_state": {"method": "r²SCAN", "program": "dft", "energy_above_hull_meV_per_atom": 12, "magnetic_order": "ferromagnetic", "kind_of_order_is_decided_in_this_method": false}, "notes_on_the_results": {"notes": ["At Ca2, a coarser mesh of k-points changes the gradient by 33%.", "At Sr, Rh1, Rh2, Rh3 and Rh4, a coarser mesh of k-points may change the gradient by up to a quarter, or by 0.04 × 10²¹ V/m² where it is small.", "At Ca2 the asymmetry comes out as 0.20, with Vzz towards a neighbouring Ca, and 43Ca's coupling and highest NQR line as 0.028 and 0.006 MHz. Only Vzz is given as a value, and it shows only that the gradient is near zero, since in a metal so small a one may be mostly the k-mesh's noise.", "The remaining notes are on the crystal's structure and ground state.", "The magnetic order is undecided, since the lowest states are too close to rank with confidence. DFT often gives a metal weak moments that the real one lacks, so this one's may not be real."]}, "run_times": {"this_property": ["r²SCAN single point with electric field gradients, 2 runs (24 atoms, spin-polarised): 3.1 min (224 k-points) and 5.7 min (420 k-points) on 16 vCPUs (AMD EPYC)."]}}